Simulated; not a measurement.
{"what": "The passage of one Re atom through monolayer 1H-MoS₂ with O in place of both S atoms of one column.", "series": ["Metals through monolayer 1H-MoS₂ with O in place of both S atoms of one column (the metal changes)", "Re through openings in monolayer 1H-MoS₂ (the opening changes)"], "method": "Plane-wave PAW DFT in our DFT code, with a smooth cutoff about 540 eV, Gaussian smearing of 0.01 eV, a dipole correction and a search for lower electronic states at each minimum and top. Structures, and every value that names no other method, are from r²SCAN+rVV10 on Γ alone, at its own lattice constant. The values of HSE06+rVV10, rev-vdW-DF2, RPBE are single points at those structures, and not their own minima or saddles. HSE06's rVV10 has our DFT code's own fitted damping. RPBE has no dispersion. Each value under energies includes the change that r²SCAN+rVV10 gave on a Γ-centred 3×3 k-mesh. The periodic cell is neutral, with one guest, and the sheet free-standing, with no substrate, metal film or field. Energies are static, with no zero-point or thermal terms, and with collinear spin and no spin–orbit coupling.", "search": "The learned potential PET-MAD-S 1.6 proposed the structures: it dropped the atom on up to ten spots of each face (or of one, where they're alike) and put it at 16 random places in the sheet, all within 2.4 Å of the defect's middle, and relaxed 14 ways through, of which 3 had their minima relaxed in DFT. The minima and tops given here were then relaxed in r²SCAN+rVV10, with every atom free and the cell fixed, the tops by a climbing elastic band. The atom was also dropped into the widest channel, and straight over the potential's best landing, in r²SCAN+rVV10 itself. The path is the lowest over all those hops, which may be joined through copies by symmetry. Hops that looked far lower than the highest weren't climbed. No search was made for a path on which one of the sheet's atoms goes on in the guest's place, so a lower route may exist. Bands were split at their relaxed dips, which then count as stops.", "lab_check": "The barriers are unchecked, as we found no measured one for a metal's passage through a known opening. Against related measurements, mostly on supported sheets or bulk crystals, r²SCAN+rVV10 missed two of our marks. Taking a top under the free atom's energy plus 0.3 eV as passable, it gave 4 of 5 reported outcomes (3 of them inferred with DFT's help), but not the only one that was blocked, Au at bilayer silica. For K on graphene it gave a binding 46% (0.46 eV) stronger, and a height just over 7% lower, than those on graphite, against marks of 25% and 7%. It met our marks on 6 bond lengths in graphene's holes (1.2% off on average; 4 are EXAFS fits of N-doped carbon powders) and on adatoms' sites and magnetism (5 of 6 right, but not Co's site).", "known_errors": "The search can miss a lower path or minimum. A second one, with other random starts and twice the effort, moved 5 of 58 random cases' barriers by over 0.1 eV: one down by 0.4 eV (53%), and four up by 8 to 14%. Another learned potential led DFT to a barrier over 0.1 eV lower in 2 of 27 (by 4 to 5%), and to such a deeper minimum in 1 of 28 (by 7% of its binding). Cells about twice as large moved 10 barriers by 0.05 eV on average (1.5% of their mean, but 45% of the smallest), and their binding energies by up to 7%, though the cases that depend most on the k-mesh weren't among them. In 4 cases VASP, on the same structures, differed by up to 0.02 eV in the barrier (at most 8%) and up to 0.13 eV in the binding energy (29% of that one).", "definitions": "A minimum counts if the guest has pulled none of the sheet's atoms from its place and lies within 3.2 Å of the defect's axis, or else only where no other was found. A landing is the lowest such one that an atom dropped from that side relaxed into, which can lie within the sheet, or at which the proposed paths stopped at over 2.1 Å from the middle on that side, if the way from there has the same top. A barrier is the path's top over that landing, so it leaves out the energy to get away again afterwards. The binding energy is the free atom's and the empty sheet's, less that of the deepest minimum that counts, which needn't lie on the path. A height is over the sheet's middle plane, as that lies about the atom. The solid metal is hcp Re. Where the atom slides on from such a landing, over humps of under 0.1 eV, to a minimum that still lies over 0.2 Å on its side, that is the landing instead.", "empty_sheet": {"cell": "Mo27S52O2", "unstrained_lattice_constant_A": 3.172, "faces_are_alike": true, "widest_straight_channel_radius_to_the_nuclei_A": 1.77, "cell_moment_muB": {"r²SCAN+rVV10": 0.0, "HSE06+rVV10": 0.0, "rev-vdW-DF2": 0.0, "RPBE": 0.0}, "highest_filled_and_lowest_empty_level_from_the_upper_vacuum_eV": {"r²SCAN+rVV10": [-6.11, -4.48], "HSE06+rVV10": [-6.43, -4.36]}, "about": "This is the lowest form that was found from starts near the plain cut. One whose atoms have hopped to other sites could be lower.", "largest_move_as_the_opening_relaxed_A": 0.16}, "free_atom_moment_muB": {"r²SCAN+rVV10": 5.0, "HSE06+rVV10": 5.0, "rev-vdW-DF2": 5.0, "RPBE": 5.0}, "outcome": "From above the atom can stop at a height of 1.7 Å, but a way that never rises more than 0.1 eV above that leads on to a minimum that is 1.53 eV lower, in r²SCAN+rVV10 on the coarser k-mesh. So that minimum is taken as the landing.", "energies": {"barrier_from_above_eV": {"r²SCAN+rVV10": 3.33, "HSE06+rVV10": 3.11, "rev-vdW-DF2": 3.13, "RPBE": 3.26}, "binding_energy_eV": {"r²SCAN+rVV10": 3.52, "HSE06+rVV10": 3.32, "rev-vdW-DF2": 3.64, "RPBE": 2.48}, "top_over_the_free_atom_eV": {"r²SCAN+rVV10": -0.19, "HSE06+rVV10": -0.21, "rev-vdW-DF2": -0.5, "RPBE": 0.77}, "deepest_minimum_over_the_solid_metal_eV": {"r²SCAN+rVV10": 4.44}, "top_over_the_solid_metal_eV": {"r²SCAN+rVV10": 7.77}, "deepest_minimum_over_an_adatom_on_the_perfect_sheet_eV": {"r²SCAN+rVV10": -1.83, "HSE06+rVV10": -2.0, "rev-vdW-DF2": -1.77, "RPBE": -1.51}, "top_over_an_adatom_on_the_perfect_sheet_eV": {"r²SCAN+rVV10": 1.5, "HSE06+rVV10": 1.11, "rev-vdW-DF2": 1.36, "RPBE": 1.74}}, "rates": {"about": "log₁₀ of the passages a second of an atom at the upper landing, by Arrhenius's law with an assumed, and not calculated, attempt frequency of 10¹³ per second. It leaves out getting away on the far side, and the atom's leaving by easier ways.", "at_100_C": {"r²SCAN+rVV10": -32.0, "HSE06+rVV10": -29.0, "rev-vdW-DF2": -29.3, "RPBE": -31.0, "spread_in_decades": 3.0}, "at_400_C": {"r²SCAN+rVV10": -11.9, "HSE06+rVV10": -10.3, "rev-vdW-DF2": -10.4, "RPBE": -11.4, "spread_in_decades": 1.6}}, "top_of_the_path": {"nearest_neighbours_A": {"O": [1.99, 2.0], "Mo": [2.18, 2.49, 2.62, 3.04], "S": [2.44, 2.51]}, "guest_hirshfeld_moment_muB": 0.19, "guest_bader_charge_e": 1.01, "sheet_bonds_opened": ["Mo–O from 2.06 to 3.48 Å", "Mo–O from 2.06 to 3.44 Å", "Mo–S from 2.42 to 3.13 Å"], "largest_move_of_a_sheet_atom_A": 1.26, "cell_moment_muB": {"r²SCAN+rVV10": 1.0, "HSE06+rVV10": 1.0, "rev-vdW-DF2": 1.0, "RPBE": 1.0}, "highest_filled_and_lowest_empty_level_from_the_upper_vacuum_eV": {"r²SCAN+rVV10": [-5.55, -5.16], "HSE06+rVV10": [-5.88, -5.05]}, "energy_of_bending_the_sheet_alone_eV": 7.97}, "structures": {"about": "Cartesian positions in Å, from r²SCAN+rVV10, of the guest and of 24 of the sheet's atoms about its way.", "cell": [[14.276, 8.242, 0.0], [-14.276, 8.242, 0.0], [0.0, 0.0, 17.0]], "empty": ["Mo 3.14 -1.81 0.00", "Mo 1.46 0.84 0.00", "S 3.10 0.01 1.55", "S 3.10 0.01 -1.55", "Mo -1.46 0.84 0.00", "O 0.00 0.00 1.17", "O 0.00 0.00 -1.17", "Mo -3.16 3.63 0.00", "S -1.56 2.68 1.55", "S -1.56 2.68 -1.55", "Mo 0.00 3.63 0.00", "S 1.56 2.68 1.55", "S 1.56 2.68 -1.55", "S 0.00 5.47 -1.56", "Mo 3.16 3.63 0.00", "Mo -3.14 -1.81 0.00", "S -1.54 -2.69 1.55", "S -1.54 -2.69 -1.55", "Mo 0.00 -1.69 0.00", "S 1.54 -2.69 1.55", "S 1.54 -2.69 -1.55", "Mo -4.72 0.92 0.00", "S -3.10 0.01 1.55", "S -3.10 0.01 -1.55"], "top_of_the_path": ["Re -0.47 1.24 -0.26", "Mo 3.29 -1.86 0.02", "Mo 1.95 0.70 -0.01", "S 3.36 -0.08 1.66", "S 3.43 -0.09 -1.62", "Mo -2.62 0.98 -0.49", "O 0.33 -0.03 1.06", "O 0.53 -0.12 -1.31", "Mo -3.23 3.71 -0.02", "S -1.53 2.66 1.41", "S -1.61 2.92 -1.74", "Mo -0.01 3.82 -0.05", "S 1.59 2.65 1.49", "S 1.60 2.65 -1.53", "S 0.01 5.61 -1.59", "Mo 3.19 3.63 0.01", "Mo -3.22 -1.81 -0.14", "S -1.51 -2.56 1.45", "S -1.46 -2.68 -1.58", "Mo 0.16 -1.73 -0.07", "S 1.60 -2.70 1.55", "S 1.68 -2.75 -1.56", "Mo -5.08 0.92 0.09", "S -3.36 -0.02 1.46", "S -3.32 -0.37 -2.14"]}, "run_times": ["relaxation with r²SCAN+rVV10 in our DFT code (3 atoms): 6 s on 8 vCPUs (AMD EPYC).", "starting structures, relaxed by the learned potential PET-MAD-S 1.6 (81 atoms): 46 s on 4 vCPUs (AMD EPYC).", "r²SCAN+rVV10 relaxations in our DFT code, with searches for lower electronic states, 15 runs (81 to 82 atoms): 117 to 1,361 s each on 16 vCPUs (AMD EPYC, AMD EPYC 9755, Intel Xeon).", "a search for resting places and paths, by the learned potential PET-MAD-S 1.6 (82 atoms): 2,703 s on 8 vCPUs (AMD EPYC).", "r²SCAN+rVV10 climbing elastic band in our DFT code, with a search for lower electronic states at its top, 6 runs (82 atoms): 705 to 5,626 s each on 16 vCPUs (AMD EPYC, Intel Xeon).", "single points in our DFT code, with searches for lower electronic states, by r²SCAN+rVV10, rev-vdW-DF2, RPBE, 4 runs (1 to 82 atoms): 138 to 1,347 s each on 16 vCPUs (AMD EPYC, AMD EPYC 9755, Intel Xeon).", "HSE06+rVV10 single point in our DFT code, started from r²SCAN+rVV10's, with searches for lower electronic states, 3 runs (1 to 82 atoms): 16 to 69 s each on one H100.", "single points in our DFT code, with searches for lower electronic states, by r²SCAN+rVV10 (81 atoms): 334 s on 16 vCPUs (Intel Xeon).", "HSE06+rVV10 single point in our DFT code, started from r²SCAN+rVV10's, with searches for lower electronic states (81 atoms): 44 s on one H200.", "r²SCAN+rVV10 relaxation of the solid metal in our DFT code (2 atoms): 21 s on 8 vCPUs (AMD EPYC 9755)."]}